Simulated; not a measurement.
{"formula": "PtSiAs", "space_group": "Pbca", "property": "electric field gradients and quadrupole couplings", "method": {"name": "r²SCAN", "program": "dft", "known_error": "In our tests on 74 crystals, 83 quadrupole couplings of various elements lay typically 10% from the measured ones, and within 25% four times in five, though small ones can be far off."}, "notes": ["The gradients are for atoms at rest. Vzz is the tensor's principal value of largest size. A coupling is the size of eQVzz/h, for the isotope's tabulated quadrupole moment Q (Stone, IAEA, INDC(NDS)-0833, 2021).", "Spin–orbit coupling is left out, which can move the gradients at and beside Pt. In our tests it moved some heavy elements' by next to nothing, and Bi's in Bi₂Se₃ by over half."], "caution": "Some of these results are doubtful; see the notes after them.", "structure": {"cell": {"a": 6.109, "b": 6.112, "c": 11.066}, "sites": [["Pt", "8c", 0.0036, 0.1191, 0.1123], ["Si", "8c", 0.1359, 0.7475, 0.5787], ["As", "8c", 0.1154, 0.0063, 0.3276]], "relaxed_in": "r²SCAN", "starting_structure": "a guess, made by putting other elements into another crystal's structure, and relaxing or resizing it with learned potentials"}, "values": {"sites": {"Pt": {"Vzz_1e21_V_per_m2": null}, "Si": {"Vzz_1e21_V_per_m2": 5.45, "asymmetry": 0.93}, "As": {"Vzz_1e21_V_per_m2": -7.54, "asymmetry": 0.86, "Vzz_axis": "at 23° to its shortest bond (to Si)", "isotope": "75As", "quadrupole_coupling_size_MHz": 56.7, "highest_NQR_line_MHz": 31.6}}}, "ground_state": {"method": "r²SCAN", "program": "dft", "energy_above_hull_meV_per_atom": 0, "magnetic_order": "none"}, "notes_on_the_results": {"notes": ["In 10²¹ V/m², Vzz comes out as +15.2 (asymmetry 0.31) at Pt. That isn't given as a value, since it's what is left of large parts that cancel, on which our codes have disagreed.", "By Löwdin's projections, As's p orbital along the axis of Vzz holds 1.18 electrons, and the two across it 1.18 each on average. These counts move charge from anions to cations, so they compare only between sites with like neighbours, and to about 0.03 electron. In our tests an imbalance of under 0.2 electron followed the gradient poorly.", "Where the asymmetry is near 1, Vzz's sign and axis say little.", "The remaining notes are on the crystal's structure and ground state.", "The ground state's band edges weren't searched for again with spin–orbit coupling, so its gap with that may be too wide.", "In r²SCAN, a gap as narrow as this crystal's is often half the real one, or less."]}, "run_times": {"this_property": ["r²SCAN single point with electric field gradients (24 atoms, 100 k-points): 6 s on 16 vCPUs (AMD EPYC).", "r²SCAN single point (24 atoms, 100 k-points): 10 s on 16 vCPUs (AMD EPYC).", "Together these used 4.3 vCPU-minutes."]}}